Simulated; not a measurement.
{"formula": "NdRhH6", "space_group": "R-3m", "property": "electric field gradients and quadrupole couplings", "method": {"name": "r²SCAN", "program": "our DFT code", "known_error": "In our tests on 74 crystals, 83 quadrupole couplings of various elements lay typically 10% from the measured ones, and within 25% four times in five, though small ones can be far off."}, "notes": ["The gradients are for atoms at rest. Vzz is the tensor's principal value of largest size. A coupling is the size of eQVzz/h, for the isotope's tabulated quadrupole moment Q (Stone, IAEA, INDC(NDS)-0833, 2021).", "Our tests had no ²H.", "Any hyperfine field from the 4f moments of Nd is left out.", "The remaining notes are on the crystal's structure and ground state.", "Nd is calculated as trivalent, with its 4f electrons held in the core, so their moment and levels are left out. Its PAW file is pslibrary's, regenerated with an added f projector that was set by agreement with VASP.", "The gap in r²SCAN is typically 20 to 30% too narrow, by our tests."], "structure": {"cell": {"a": 4.566, "c": 11.765}, "sites": [["Nd", "3a", 0, 0, 0], ["Rh", "3b", 0, 0, 0.5], ["H", "18h", 0.161, 0.839, 0.2435]], "relaxed_in": "r²SCAN", "starting_structure": "a calculated one from the Alexandria database"}, "values": {"sites": {"Nd": {"Vzz_1e21_V_per_m2": null}, "Rh": {"Vzz_1e21_V_per_m2": -1.5, "asymmetry": 0.0}, "H": {"Vzz_1e21_V_per_m2": 1.06, "asymmetry": 0.33, "Vzz_axis": "towards a neighbouring Rh", "isotope": "2H", "quadrupole_coupling_size_MHz": 0.073, "highest_NQR_line_MHz": 0.061}}}, "ground_state": {"method": "r²SCAN", "program": "our DFT code", "energy_above_hull_meV_per_atom": 0, "magnetic_order_without_4f_moments": "none"}, "notes_on_the_results": {"notes": ["In 10²¹ V/m², Vzz comes out as +6.24 (asymmetry 0.00) at Nd. That isn't given as a value, since the 4f electrons are frozen as a round shell, which leaves out their own gradient."]}, "run_times": {"this_property": ["Our DFT code, r²SCAN single point with electric field gradients (8 atoms, 8×8×8 k-mesh): 7 s on 4 vCPUs (Intel Xeon)."]}}